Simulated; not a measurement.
{"formula": "In2Ga3P3S3", "space_group": "Pmm2", "property": "electronic permittivity and Born charges", "method": {"name": "HSE06 perturbation theory, with the ions held, on the structure from r²SCAN", "program": "dft", "known_error": "In our tests of HSE06 on 19 crystals without moments, the electronic permittivity was typically 2% from the measured one, and at worst 35% too low."}, "notes": ["The indices and the reflectance, at normal incidence, hold well below the gap and above the vibrations, and the polarisability is by Clausius and Mossotti's relation. A single permittivity is a mean over directions, and the single index and the reflectance follow from the mean electronic permittivity. The principal indices are listed lowest first, and the birefringence is their spread.", "Tensors have x along a and y in the plane of a and b, and a Born tensor is that of the atom at its site's listed position, with a row for each direction of the field. An element's sites are numbered in the structure's order.", "The structure's stability wasn't tested in HSE06.", "The remaining notes are on the crystal's structure and ground state.", "The gap in r²SCAN is typically 20 to 30% too narrow, by our tests."], "caution": "Some of these results are doubtful; see the notes after them.", "structure": {"cell": {"a": 3.898, "b": 11.933, "c": 5.485}, "sites": [["In", "2g", 0, 0.3367, 0], ["Ga", "1a", 0, 0, 0.0151], ["Ga", "2h", 0.5, 0.1587, 0.5104], ["P", "1c", 0.5, 0, 0.7684], ["P", "2g", 0, 0.1603, 0.2655], ["S", "1b", 0, 0.5, 0.2535], ["S", "2h", 0.5, 0.3288, 0.7096]], "relaxed_in": "r²SCAN", "starting_structure": "a calculated one, made by putting other elements into a structure from the Materials Project or the Crystallography Open Database and relaxing it with the learned potential PET-OMat"}, "values": {"electronic_permittivity": 6.89, "refractive_index": 2.63, "principal_refractive_indices": [2.61, 2.621, 2.645], "birefringence": 0.035, "reflectance_below_the_gap": 0.201, "electronic_polarisability_Å3_per_formula_unit": 40.4, "electronic_permittivity_tensor": [[6.99, 0, 0], [0, 6.81, 0], [0, 0, 6.87]], "born_charges_e": [{"site": "In", "mean": 2.93, "tensor": [[2.86, 0, 0], [0, 3.4, 0.7], [0, -0.58, 2.53]]}, {"site": "Ga1", "mean": 2.03, "tensor": [[2.22, 0, 0], [0, 1.71, 0], [0, 0, 2.17]]}, {"site": "Ga2", "mean": 2.27, "tensor": [[2.4, 0, 0], [0, 2.01, -0.1], [0, 0.14, 2.4]]}, {"site": "P1", "mean": -1.98, "tensor": [[-2.23, 0, 0], [0, -1.55, 0], [0, 0, -2.15]]}, {"site": "P2", "mean": -2.08, "tensor": [[-2.24, 0, 0], [0, -1.91, -0.01], [0, 0.15, -2.08]]}, {"site": "S1", "mean": -1.94, "tensor": [[-1.01, 0, 0], [0, -3.47, 0], [0, 0, -1.34]]}, {"site": "S2", "mean": -2.18, "tensor": [[-2.51, 0, 0], [0, -1.85, -0.79], [0, -0.7, -2.19]]}]}, "ground_state": {"method": "r²SCAN", "program": "dft", "energy_above_hull_meV_per_atom": 32, "magnetic_order": "none"}, "notes_on_the_results": {"notes": ["Those differ slightly, which adds to the error of any difference between the runs, and can by itself fail a check.", "The field's first k-mesh was too coarse, so HSE06's response is from a finer one."]}, "run_times": {"this_property": ["HSE06 single point (11 atoms, 24 k-points): 13 s on 16 vCPUs (Intel Xeon).", "HSE06 DFPT permittivity and Born charges with their ground state (11 atoms, 24 k-points): 11 min on 16 vCPUs (Intel Xeon).", "r²SCAN DFPT permittivity and Born charges with their ground state (11 atoms, 24 k-points): 2.9 min on 4 vCPUs (Intel Xeon).", "r²SCAN DFPT permittivity and Born charges with their ground state (11 atoms, 64 k-points, 216-point k-mesh for the density and further k-points of its own for the field's response): 64 s on 16 vCPUs (AMD EPYC).", "HSE06 DFPT permittivity and Born charges with their ground state (11 atoms, 72 k-points, further k-points of its own for the field's response): 5.2 min on 32 vCPUs (Intel Xeon).", "Together these used 6.3 vCPU-hours."]}}